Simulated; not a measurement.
{"formula": "MgCO3", "space_group": "R-3c", "property": "the elastic constants, and the bulk, shear and Young's moduli", "method": {"name": "small strains, starting from the crystal as relaxed in MS2", "program": "VASP 6.6.1", "run_in": "MS2", "as_run": ["VASP strained the relaxed crystal, in MS2."], "by_quantity": ["bulk modulus: MS2, Hill's mean"], "in_general": "The cell is strained slightly along each independent direction, its atoms are relaxed, and the elastic constants are read from the stresses, in the ground state's own method and magnetic order. The moduli are Hill's means for a dense polycrystal at 0 K. They say how a perfect crystal gives at first, and nothing of when it yields or breaks. Our DFT code, VASP or ABINIT gives the forces and stresses, and our own scripts fit the constants to them. Outside our DFT code they also relax the atoms, and they correct VASP's stress for its cutoff."}, "notes": ["VASP strained the relaxed crystal, in MS2."], "values": {"bulk_modulus_in_GPa": 117, "shear_modulus_in_GPa": 71, "Young's_modulus_in_GPa": 178}, "structure": {"cell": {"a": 4.631, "c": 14.939}, "sites": [["Mg", "6b", 0, 0, 0], ["C", "6a", 0, 0, 0.25], ["O", "18e", 0.2776, 0, 0.25]], "relaxed_in": "MS2", "starting_structure": "a measured one from the Crystallography Open Database"}, "notes_on_the_results": {"notes": ["Elastic constants in GPa (atoms relaxed under strains of about 1%, x along a and y in the plane of a and b): C₁₁ = 270, C₁₂ = 75.2, C₁₃ = 60.4, C₃₃ = 157, C₄₄ = 58.1, C₁₄ = 20.7.", "A polycrystal, by Hill's mean: bulk modulus 117 GPa, shear modulus 71.4 GPa, Young's modulus 178 GPa, Poisson's ratio 0.25."]}, "run_times": {"this_calculation": ["The learned potential PET-OMat, finite-difference Hessian to precondition DFT's relaxation, 4 runs (10 atoms): 11 to 13 s each on 4 vCPUs (AMD EPYC), summing to 48 s.", "VASP, MS2 relaxation in a fixed cell for the elastic constants, 4 runs (10 atoms, 200 k-points): from 1.7 min (2 steps) to 2.1 min (3 steps) on 16 vCPUs, summing to 7.5 min.", "Together these used 2.0 vCPU-hours."]}}